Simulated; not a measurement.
{"material": "amorphous Si₇₃Al₂₇ oxynitride with 58% N", "family": "silicate glasses and oxynitrides", "design": {"base": "Si", "second": "Al", "second_percent": 27, "third": null, "third_percent": 0, "fourth": null, "fourth_percent": 0, "nitrogen": 58}, "nominal_atomic_percent": {"Al": 11.04, "N": 34.29, "O": 24.83, "Si": 29.85}, "method": "One cell of this glass, which learned potentials quenched from the melt and DFT then relaxed. One cell's values scatter about the glass's. Springs kept the hot anions from pairing. So fast a quench leaves more disorder than a real glass has, and the composition may really crystallise or unmix. VASP then calculated the cells in r²SCAN+rVV10 at one k-point, without spin. A learned potential proposes how the ions follow a strain or a field, and directions in which it slides are pinned. That can leave one cell's modulus a fifth too high. The moduli are Voigt's averages, an upper bound. Neighbours are counted within 1.32 times the cation's usual distance to its three nearest anions, and their means are over the cations. The mean bond length averages each kind of bond's median. The formation energy is from the elements' crystals and molecules, with no correction. The electrons' responses are plain r²SCAN's. The spectrum is of independent electrons on a finer mesh, with the empty bands raised by HSE06's shift. Tauc's line is fitted where α is 30,000 to 200,000 per cm, and no gap is given where it ends well below the cells' lowest transitions. The index is at 633 nm, from ε∞ in a finite field, with that spectrum's dispersion.", "check_against_measurements": {"summary": "Against measurements on dense films and bulk glasses of oxides and oxynitrides, this method's mean error, and its root-mean-square error in a change, were: density 1% low and 5% (45 cases); Young's modulus 18% low and 21% (29 cases); index 1% high and 3% (34 cases); dielectric constant κ 3% low and 37% (76 cases); Tauc gap 13% low and 23% (31 cases, and 1 with no value). Over amorphous materials of all sorts, they were 1% high and 2% for 50 bond lengths, and 1% high and 13% for 53 coordination numbers. No formation energy or thermal conductivity was compared.", "properties": {"density": {"bar": "met", "least_change_taken_as_resolved": "12%"}, "Young's modulus": {"bar": "missed, with an error in a change of 21% (23% among films), against a bar of 11% and 64% for predicting no change", "least_change_taken_as_resolved": "26%"}, "refractive index": {"bar": "missed, with an error in a change of 4.1% among films, against a bar of 3.5% and 19% for predicting no change", "least_change_taken_as_resolved": "7%"}, "dielectric constant κ": {"bar": "missed, with an error in a change of 37% (45% among films), against a bar of 15% and 90% for predicting no change", "least_change_taken_as_resolved": "45%"}, "Tauc gap": {"bar": "missed, with an error in a change of 23%, against a bar of 9% and 39% for predicting no change", "least_change_taken_as_resolved": "26%"}, "mean bond length": {"bar": "missed, with an error in a change of 2.7% among films, against a bar of 2% and 22% for predicting no change", "least_change_taken_as_resolved": "4%"}, "mean coordination number": {"bar": "missed, with an error in a change of 13% (15% among films), against a bar of 10% and 69% for predicting no change", "least_change_taken_as_resolved": "17%"}}}, "atoms_in_the_cell": {"Al": 11, "N": 33, "O": 25, "Si": 29}, "density_g_per_cm3": 2.9, "youngs_modulus_gpa": 185.162, "mean_coordination": 4.075, "mean_bond_length_angstrom": 1.744, "formation_energy_ev_per_atom": -1.872, "bulk_modulus_gpa": 128.403, "shear_modulus_gpa": 73.497, "failures": [], "structure_from_the_learned_potential": {"cubic_cell_side_angstrom": 10.424, "positions_angstrom": {"Al": [[7.044, 1.512, 0.89], [3.915, 3.127, 6.349], [4.861, 9.301, 7.25], [1.82, 8.406, 6.393], [4.001, 5.677, 0.141], [6.431, 6.731, 3.329], [7.045, 2.578, 5.62], [10.313, 5.679, 2.188], [9.357, 0.414, 9.509], [9.277, 8.219, 8.043], [1.867, 6.344, 9.187]], "N": [[6.004, 10.409, 3.724], [4.978, 7.836, 3.73], [0.386, 2.904, 6.974], [3.279, 1.186, 3.749], [10.146, 1.649, 0.424], [2.492, 4.316, 5.69], [4.295, 9.93, 5.692], [2.143, 0.106, 10.285], [1.544, 8.13, 10.034], [8.887, 7.025, 6.796], [8.226, 0.575, 2.161], [7.809, 3.457, 4.078], [7.073, 6.112, 4.98], [1.543, 3.127, 9.548], [3.67, 6.304, 8.857], [6.325, 6.278, 7.736], [5.546, 2.48, 2.468], [9.196, 6.0, 3.516], [0.581, 5.475, 8.138], [5.751, 10.118, 8.593], [7.544, 8.167, 2.694], [6.306, 8.522, 6.2], [5.232, 2.395, 5.276], [7.799, 3.186, 1.153], [0.607, 0.636, 8.473], [2.54, 2.744, 1.709], [10.319, 7.445, 1.834], [1.23, 6.806, 5.866], [0.111, 4.175, 1.292], [1.773, 9.464, 4.936], [4.968, 1.544, 0.026], [4.36, 3.922, 0.138], [0.615, 0.599, 2.921]], "O": [[2.901, 9.132, 7.782], [9.865, 9.703, 0.479], [6.274, 3.498, 8.796], [4.897, 4.559, 6.924], [6.324, 10.095, 0.969], [2.715, 8.621, 2.177], [4.185, 9.05, 0.032], [2.743, 6.323, 3.69], [2.133, 5.46, 0.367], [3.927, 2.481, 8.02], [9.352, 3.594, 9.277], [7.367, 1.264, 6.799], [4.257, 6.647, 1.506], [0.946, 2.87, 4.118], [9.362, 7.538, 9.631], [7.733, 1.162, 9.565], [10.21, 0.553, 5.686], [3.799, 6.768, 6.172], [7.6, 3.976, 6.617], [0.56, 8.697, 7.698], [6.426, 5.202, 2.444], [8.529, 9.797, 8.247], [9.985, 4.797, 5.582], [9.671, 8.888, 4.085], [2.277, 1.279, 6.274]], "Si": [[1.685, 3.898, 0.666], [1.855, 1.899, 3.101], [4.827, 2.876, 9.274], [2.938, 0.227, 5.138], [10.322, 8.096, 0.336], [7.203, 0.416, 8.116], [1.621, 9.511, 8.801], [5.054, 1.5, 3.871], [6.95, 3.684, 2.582], [4.578, 6.126, 7.481], [9.321, 3.275, 0.476], [7.071, 9.795, 2.505], [5.459, 9.1, 4.773], [4.3, 2.672, 1.271], [6.482, 4.555, 7.585], [0.913, 3.697, 5.524], [0.331, 3.824, 8.445], [10.326, 6.116, 6.642], [5.212, 10.262, 10.182], [1.25, 1.492, 9.91], [9.818, 0.549, 1.736], [0.306, 10.054, 4.384], [2.595, 5.976, 5.296], [7.173, 7.051, 6.372], [9.123, 7.684, 3.098], [0.708, 1.268, 6.829], [2.69, 9.085, 0.643], [3.67, 7.387, 2.808], [8.318, 5.009, 4.617]]}}, "structure_relaxed_by_dft": {"cubic_cell_side_angstrom": 10.416, "positions_angstrom": {"Al": [[7.019, 1.512, 0.904], [3.91, 3.122, 6.337], [4.829, 9.304, 7.259], [1.826, 8.395, 6.389], [4.009, 5.684, 0.13], [6.414, 6.723, 3.331], [7.047, 2.578, 5.616], [10.336, 5.673, 2.204], [9.343, 0.418, 9.513], [9.268, 8.217, 8.041], [1.863, 6.347, 9.172]], "N": [[6.0, 10.395, 3.729], [4.967, 7.829, 3.738], [0.379, 2.899, 6.967], [3.28, 1.184, 3.737], [10.132, 1.651, 0.422], [2.491, 4.306, 5.686], [4.294, 9.936, 5.69], [2.141, 0.108, 10.286], [1.543, 8.124, 10.032], [8.883, 7.028, 6.781], [8.216, 0.567, 2.149], [7.803, 3.449, 4.073], [7.072, 6.107, 4.976], [1.541, 3.125, 9.537], [3.668, 6.315, 8.841], [6.329, 6.257, 7.736], [5.558, 2.461, 2.453], [9.202, 5.991, 3.521], [0.585, 5.472, 8.127], [5.744, 10.11, 8.591], [7.531, 8.148, 2.689], [6.276, 8.504, 6.219], [5.236, 2.402, 5.269], [7.786, 3.19, 1.148], [0.607, 0.629, 8.461], [2.547, 2.761, 1.712], [10.32, 7.434, 1.834], [1.228, 6.798, 5.85], [0.115, 4.168, 1.297], [1.77, 9.456, 4.931], [4.933, 1.539, 0.018], [4.379, 3.928, 0.132], [0.624, 0.602, 2.913]], "O": [[2.912, 9.133, 7.774], [9.862, 9.696, 0.484], [6.273, 3.459, 8.772], [4.896, 4.546, 6.92], [6.292, 10.102, 0.991], [2.71, 8.625, 2.187], [4.181, 9.036, 0.037], [2.73, 6.311, 3.673], [2.142, 5.455, 0.359], [3.905, 2.48, 8.008], [9.341, 3.598, 9.27], [7.37, 1.268, 6.795], [4.251, 6.65, 1.503], [0.947, 2.876, 4.104], [9.343, 7.537, 9.629], [7.718, 1.158, 9.571], [10.197, 0.547, 5.674], [3.798, 6.748, 6.16], [7.611, 3.978, 6.608], [0.572, 8.668, 7.706], [6.405, 5.196, 2.448], [8.527, 9.794, 8.242], [9.975, 4.789, 5.58], [9.654, 8.89, 4.06], [2.273, 1.29, 6.253]], "Si": [[1.686, 3.895, 0.663], [1.86, 1.902, 3.091], [4.814, 2.871, 9.259], [2.937, 0.227, 5.126], [10.313, 8.088, 0.339], [7.194, 0.416, 8.112], [1.625, 9.51, 8.8], [5.055, 1.493, 3.871], [6.944, 3.681, 2.58], [4.583, 6.115, 7.472], [9.311, 3.278, 0.478], [7.064, 9.779, 2.508], [5.453, 9.092, 4.782], [4.301, 2.679, 1.266], [6.487, 4.541, 7.583], [0.911, 3.689, 5.519], [0.331, 3.822, 8.436], [10.317, 6.117, 6.635], [5.202, 10.254, 10.177], [1.249, 1.491, 9.897], [9.808, 0.554, 1.74], [0.307, 10.046, 4.371], [2.59, 5.963, 5.284], [7.165, 7.04, 6.374], [9.115, 7.669, 3.088], [0.702, 1.265, 6.818], [2.684, 9.078, 0.647], [3.664, 7.385, 2.808], [8.318, 5.0, 4.615]]}}, "run_times": ["melt and quench on the learned potential PET-MAD-S 1.6, 6 runs (98 to 103 atoms): 7,453 to 8,297 s each on 4 vCPUs (AMD EPYC).", "r²SCAN+rVV10 relaxation in VASP, 6 runs (98 to 103 atoms): 202 to 392 s each on 16 vCPUs (AMD EPYC, Intel Xeon).", "r²SCAN response to a field in VASP, 4 runs (98 to 103 atoms): 338 to 570 s each on 16 vCPUs (Intel Xeon).", "r²SCAN+rVV10 force constants in VASP, 4 runs (98 to 103 atoms): 331 to 729 s each on 16 vCPUs (AMD EPYC, Intel Xeon).", "r²SCAN+rVV10 elastic constants in VASP, 6 runs (98 to 103 atoms): 512 to 833 s each on 16 vCPUs (AMD EPYC).", "HSE06 levels in VASP, 4 runs (98 to 103 atoms): 71 to 94 s each on 16 vCPUs (Intel Xeon).", "r²SCAN optical spectrum in VASP, 4 runs (98 to 103 atoms): 289 to 490 s each on 16 vCPUs (AMD EPYC, Intel Xeon)."]}